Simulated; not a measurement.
{"formula": "Mg2SiO4", "space_group": "P-3m1", "property": "point defect", "of": {"defect": "Si on Mg's site", "site": ["Mg", "3f", 0.5, 0, 0.5]}, "method": {"name": "r²SCAN supercell at one k-point, searched from several starting structures in PBEsol, corrected for its size, and set against HSE06's band edges", "program": "VASP 6.6.1, with our DFT code for the band edges and the permittivity, and pydefect 0.10.1 for the correction", "known_error": "This sort of defect wasn't checked systematically, but donors' levels deeper than 0.1 eV were 0.4 eV from measured ones on average, and anion vacancies' 0.6 eV; formation energies were 0.5 eV off for Schottky and Frenkel pairs, nearly all in halides, and a like calculation of neutral oxygen vacancies was 0.8 eV off."}, "notes": ["Charges from +2 to 0 were calculated, in a supercell of 84 atoms whose images lie 9.6 Å apart. There, at one mean-value k-point, away from Γ, VASP relaxed twelve defect structures with PBEsol, and then, with r²SCAN, the best at each charge that the defect held. A relaxation stops, often at its first step in the second functional, once it is predicted to gain under 4 meV more in the first or 8 meV in the second, and that gain is counted. One that runs out of steps may have up to 50 meV left. The size correction (after Kumagai and Oba) uses a static permittivity of 6.7 to 7.9 by axis. Of two sites it is on the one that is lowest at a charge of +2, by 2.35 eV in PBEsol. Its other charges were started only there, and on another site its levels may differ.", "The remaining notes are on the crystal's structure and ground state.", "A real form can lie above another if it is made at high pressure or temperature. DFT can also misrank two forms, as r²SCAN puts rutile above anatase, and hcp Co above bcc.", "The gap in r²SCAN is typically 20 to 30% too narrow, by our tests."], "caution": "Some of these results are doubtful; see the notes after them.", "structure": {"cell": {"a": 5.939, "c": 4.777}, "sites": [["Mg", "1a", 0, 0, 0], ["Mg", "3f", 0.5, 0, 0.5], ["Si", "2d", "1/3", "2/3", 0.073], ["O", "2d", "1/3", "2/3", 0.735], ["O", "6i", 0.1884, 0.8116, 0.2232]], "relaxed_in": "r²SCAN", "starting_structure": "a calculated one from the Materials Project"}, "values": {"host_band_gap_eV": 6.67, "stable_charges": null, "transition_levels": [{"charges": "+2/+1", "above_valence_band_eV": null, "below_conduction_band_eV": null}, {"charges": "+1/0", "above_valence_band_eV": null, "below_conduction_band_eV": null}], "formation_energy_with_fermi_level_at_valence_band_top_eV": {"+2": -5.48, "+1": null, "0": 5.27}, "formation_energy_with_fermi_level_in_mid_gap_eV": 1.19, "growth_for_these_energies": {"favours_the_defect": "most", "chemical_potentials_from_elements_at_0_K_eV": {"Si": 0.0, "Mg": -1.35}, "in_equilibrium_with": ["the phases into which the crystal would decompose, in its place", "elemental Si", "solid Mg₁₄Si₅O₂₄", "solid MgSiO₃ from the Materials Project"]}, "opposite_growth": {"chemical_potentials_from_elements_at_0_K_eV": {"Si": -7.13, "Mg": -4.92}, "in_equilibrium_with": ["the phases into which the crystal would decompose, in its place", "O₂ gas at 1000 K and 1 bar", "solid Mg₁₄Si₅O₂₄", "solid MgSiO₃ from the Materials Project"], "adds_to_formation_energy_eV": 3.56}, "unpaired_electrons": {"+2": 0, "+1": 1, "0": 0}}, "ground_state": {"method": "r²SCAN", "program": "our DFT code", "energy_above_hull_meV_per_atom": 66, "magnetic_order": "none"}, "notes_on_the_results": {"notes": ["Aligned by the mean electrostatic potential, HSE06's valence-band top lies 0.87 eV below r²SCAN's, and its conduction-band bottom 0.18 eV above r²SCAN's, whose gap is 5.62 eV with the supercell's settings. Unless it is said below, a deep level stays put while those edges move, so its depth changes by that edge's shift.", "The charges' crossing (+2/0) lies 5.37 eV above the valence-band top.", "At a charge of +2, it has 6 O at 1.81 to 1.87 Å, where Mg had 6 O at 2.05 to 2.09 Å. At a charge of 0, it has 3 O at 1.89 to 2.06 Å, where Mg had 6 O at 2.05 to 2.09 Å (of which 3 O are now 2.34 to 2.59 Å away), and lies 0.3 Å off the site. At a charge of +1 the defect has the localised electron. 43% of its orbital is on one Si, with 42% in all on four O nearby. The Si's 6 bonds to O, of 1.81 to 1.87 Å, change by between −0.06 and +0.58 Å. The Si moves 0.18 Å relative to those neighbours.", "Lower forms of this crystal don't count as competing phases. So where a listed phase is only such a form with defects in it, as judged by its atoms' distances to their neighbours, its energy is raised by this crystal's height above that form. These energies put the crystal 38 meV per atom above its competing phases of other formulas, so it is taken as level with them, which narrows the chemical potentials' range or fixes them.", "The following capture's numbers are only for information, and aren't settled, since the energy of one of its two charges isn't. At a charge of +1 the defect can capture a hole from the valence-band top, which frees 4.83 eV. The atoms then move, by 3.6 amu^½ Å in mass-weighted distance, and give 2.96 eV to phonons, so the emission peaks at 1.87 eV. Of that relaxation, 0.50 eV is the correction for the cell's size, mostly for the ions' polarisation beyond it. The motion and its forces are only those within the cell. By the forces that set off that motion, the phonons' mean energy is 54 meV, and so the Huang–Rhys factor is 54. That makes the band 0.94 eV wide at half its height in the cold, and 1.07 eV at 300 K. The two states' parabolas cross 0.30 eV up, which is the classical barrier to capture without light. Any error in HSE06's gap passes into these energies.", "No run was made at a negative charge, since the search stops where PBEsol shows no level of the defect's own for more electrons, so such a state isn't ruled out.", "At a charge of +1 the electron is loosely trapped. In our tests such ones came out up to 1.1 eV deeper than in HSE06, so that charge's energy and levels aren't settled.", "These numbers aren't settled, and are only for information. The charges that came out stable are +2, +1 and 0. With the Fermi level at the valence-band top, the formation energy came out at −0.65 eV at a charge of +1. A localised carrier's energy is from an orbital of the distorted cell without it, and moves with its band edge from r²SCAN to HSE06. Counted from the valence-band top, the runs put the level (+2/+1) at 4.83 eV and the level (+1/0) at 5.92 eV.", "O₂ is taken as no richer than at 1000 K and 1 bar, and all else is at 0 K. With the Fermi level less than 2.74 eV above the valence-band top its energy is below zero, so it would form until it had pushed the Fermi level back.", "Only the nearest neighbours are listed, so longer bonds may be left out. HSE06 often makes so wide a gap too narrow, by a few tenths of an eV or, in the widest, by over 2 eV, so levels may lie further from one edge or both than is given, and one just inside the true gap may be missed. The edges' error also passes into the formation energies of charged states, and of those with a shallow or localised carrier.", "The remaining notes are on the crystal's structure and ground state.", "The crystal lies 66 meV per atom above another structure of this formula, a measured one (COD 9014297) in space group Pnma."]}, "run_times": {"this_property": ["Our DFT code, r²SCAN single point (14 atoms, 80 k-points): 6 s on 4 vCPUs (AMD EPYC).", "Our DFT code, HSE06 single point (14 atoms, 48 k-points): 13 s on 16 vCPUs (AMD EPYC).", "Our DFT code, r²SCAN single point with band energies (14 atoms, 150 k-points, bands at 4 k-points): 9 s on 4 vCPUs (AMD EPYC).", "Our DFT code, r²SCAN DFPT Γ-point phonons, permittivity and Born charges with their ground state (14 atoms, 80 k-points, further k-points of its own for the field's response): 19 s on 16 vCPUs (AMD EPYC).", "pydefect, finite-size charge corrections, 15 runs: 2 to 7 s each on 4 vCPUs, summing to 51 s.", "Its runs, timed or not, include those on the perfect crystal, and any on an element, but not those behind its hull of competing phases."]}}